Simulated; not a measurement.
{"formula": "Ti2OF5", "space_group": "Imm2", "property": "magnetic moments under pressure", "method": {"name": "r²SCAN+U (U = 1.4 eV on Ti), from cells of slightly less and more volume with the shape and atoms relaxed, at 0 K", "program": "dft", "known_error": "In our tests of r²SCAN on three strongly magnetic metals, the net moment's fall with pressure was within 12% of the measured one in two of them, but three times too small in YFe₂, and in 29 crystals whose d ln m/d ln V was 1 or more, another meta-GGA found no magnetic order in half, and typically differed by a factor of two in the rest."}, "notes": ["The remaining notes are on the crystal's structure and ground state.", "r²SCAN+U can choose the wrong magnetic order, or give one to a crystal that really has none.", "A U can give moments to a compound with one d electron that really has none, as it does the metal SrVO₃, and VO₂, whose ions really pair."], "caution": "Some of these results are doubtful; see the notes after them.", "structure": {"cell": {"a": 5.536, "b": 7.485, "c": 5.434}, "sites": [["Ti", "4d", 0, 0.2359, 0], ["O", "2a", 0, 0, 0.0624], ["F", "2b", 0, 0.5, 0.9339], ["F", "8e", 0.2493, 0.2146, 0.7451]], "relaxed_in": "r²SCAN+U (U = 1.4 eV on Ti)", "starting_structure": "a calculated one, made by putting other elements into a structure from the Materials Project or the Crystallography Open Database and relaxing it with the learned potential PET-OMat"}, "values": {"log_moment_slope_with_log_volume": 0.02, "hydrostatic_bulk_modulus_GPa": 24.7}, "ground_state": {"method": "r²SCAN+U", "program": "dft", "energy_above_hull_meV_per_atom": 31, "magnetic_order": "ferromagnetic", "kind_of_order_is_decided_in_this_method": false}, "notes_on_the_results": {"notes": ["With 2% less and more volume (steps of 0.02 in ln V), and the shape and atoms relaxed, in the same magnetic order, the pressure changes by +0.54 and −0.45 GPa, which is a bulk modulus of 24.7 GPa. Each 1% of volume changes a by 0.05%, b by 0.44% and c by 0.51%.", "The integral of the spin density's size, which is 0.14 μB per atom, changes by −0.05% when squeezed and by +0.03% when stretched, so d ln m/d ln V is 0.02. The net moment doesn't change.", "A small strain leads to a lower energy, so the structure may be unstable, and these results are for it with its symmetry kept.", "The remaining notes are on the crystal's structure and ground state.", "Another structure of this formula, one built by analogy with a form of V₂OF₅, in space group P2_1, lies 21 meV per atom below the crystal.", "The magnetic order is undecided, since the lowest states are too close to rank with confidence.", "The crystal comes out as a metal with its U, which suits insulators: a U favours moments, and an order of charges or orbitals that would open a gap can be missed."]}, "run_times": {"this_property": ["r²SCAN+U relaxation in a fixed cell, 6 runs (8 atoms, 9×9×9 k-mesh, spin-polarised): from 16 s (1 step) to 39 s (5 steps) on 16 vCPUs (AMD EPYC), summing to 3.1 min."]}}